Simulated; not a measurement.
{"formula": "C16H24MgN2O8", "space_group": "P-1", "property": "band gap", "method": {"name": "HSE06, without phonons or spin–orbit coupling, but for the values that name the coupling", "program": "dft", "known_error": "In our tests on crystals of molecules or rare-gas atoms, HSE06's gap was 2 to 4.6 eV narrower than our G₀W₀'s and 3.8 narrower than one measured band gap, though 0.3 above one edge of absorption."}, "notes": ["HSE06's band edges were sought on its k-mesh, at points where the ground state's bands lie at or near their edges, and where its own levels pointed to a narrower gap. So a place that symmetry doesn't fix is usually taken from those bands, and is only rough.", "Coordinates of k are in the reciprocal axes of the conventional cell."], "values": {"band_gap_eV": 4.72, "gap_type": "indirect", "valence_top_at": "zone-boundary point k = (0.5, 0, 0.5)", "conduction_bottom_at": "near k = (0.2, 0.27, 0.5)", "least_direct_gap_eV": 4.76, "least_direct_gap_at": "zone-boundary point k = (0, 0.5, −0.5)", "band_gap_with_spin_orbit_eV": 4.72}, "structure": {"cell": {"a": 7.46, "b": 7.704, "c": 9.172, "alpha": 83.21, "beta": 74.61, "gamma": 61.66}, "sites": [["N", "2i", 0.1054, 0.1979, 0.5747], ["H", "2i", 0.0465, 0.8517, 0.2732], ["H", "2i", 0.0933, 0.7052, 0.8563], ["H", "2i", 0.0777, 0.4274, 0.6897], ["H", "2i", 0.1616, 0.3916, 0.0915], ["H", "2i", 0.1573, -0.0286, 0.443], ["H", "2i", 0.31, 0.1322, 0.0556], ["H", "2i", 0.2425, 0.2998, 0.9051], ["H", "2i", 0.3214, 0.5632, 0.1515], ["H", "2i", 0.4031, 0.6732, 0.2629], ["H", "2i", 0.3768, 0.4553, 0.5129], ["H", "2i", 0.447, 0.7072, 0.0632], ["H", "2i", 0.4587, -0.0166, 0.2525], ["Mg", "1a", 0, 0, 0], ["C", "2i", 0.1661, 0.3309, 0.5912], ["C", "2i", 0.1884, 0.2706, 0.0236], ["C", "2i", 0.208, 0.079, 0.4535], ["C", "2i", 0.3388, 0.6936, 0.1644], ["C", "2i", 0.3332, 0.347, 0.4915], ["C", "2i", 0.3616, 0.7856, 0.7389], ["C", "2i", 0.376, 0.0851, 0.3474], ["C", "2i", 0.4434, 0.2188, 0.3676], ["O", "2i", -0.0007, 0.2592, 0.0396], ["O", "2i", 0.1436, 0.8685, 0.1795], ["O", "2i", 0.2828, 0.9008, 0.8517], ["O", "2i", 0.29, 0.6802, 0.708]], "relaxed_in": "r²SCAN+rVV10", "starting_structure": "a measured one from the Crystallography Open Database"}, "ground_state": {"method": "r²SCAN+rVV10", "program": "dft", "energy_above_hull_meV_per_atom": 176, "band_gap_eV": 3.77, "magnetic_order": "none"}, "notes_on_the_results": {"notes": ["Spin–orbit coupling doesn't change the gap in r²SCAN on this structure, and so is taken not to change HSE06's.", "The remaining notes are on the crystal's structure and ground state.", "Its volume ends 9% smaller than in the measured structure from which it began. The calculation leaves out thermal and zero-point expansion."]}, "run_times": {"this_property": ["HSE06 single point with band energies (51 atoms, 18 k-points, bands at 10 k-points): 31 s on 16 vCPUs (AMD EPYC).", "r²SCAN single point, 2 runs (51 atoms): 8 s (3×3×3 k-mesh) and 14 s (100 k-points) on 16 vCPUs (AMD EPYC).", "r²SCAN single point with band energies, 3 runs (51 atoms, 3×3×3 k-mesh): from 8 s (bands at 15 k-points) to 16 s (bands at 115 k-points) on 16 vCPUs (AMD EPYC), summing to 35 s.", "r²SCAN+SOC single point with band energies (51 atoms, 3×3×3 k-mesh, with a search for the band edges over many further k-points): 30 s on 16 vCPUs (AMD EPYC).", "Together these used 31 vCPU-minutes.", "Of these, the runs added for a study of the band edges with spin–orbit coupling (methods run: r²SCAN, r²SCAN+SOC) used 23 vCPU-minutes.", "A calculation may also rest on runs that weren't added for it."]}}